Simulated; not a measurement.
{"formula": "Cs3Pb4F12", "space_group": "Im-3m", "property": "plasma frequency and Fermi velocity", "method": {"name": "r²SCAN", "program": "The DFT code and BoltzTraP2 26.3.1", "known_error": "In our tests on 28 metals, its plasma frequencies missed the measured ones by 13% in the median and were mostly too high, most of all in the magnets Fe and FeSn, at 1.7 and 2.6 times the measured."}, "notes": ["BoltzTraP2 interpolated the bands from 76 irreducible k-points. The sums over the Fermi surface are at 300 K, without spin–orbit coupling. The plasma frequency is Drude's, unscreened. All electrons are taken to have one mean free path λ, which isn't calculated. Correlations that make electrons heavier are left out."], "caution": "The crystal's structure or ground state is in some doubt; see the notes after the results.", "structure": {"cell": {"a": 9.494}, "sites": [["Cs", "6b", 0, 0.5, 0.5], ["Pb", "8c", 0.25, 0.25, 0.25], ["F", "24h", 0, 0.2615, 0.2615]], "relaxed_in": "r²SCAN", "starting_structure": "a calculated one from the Alexandria database"}, "values": {"plasma_frequency_eV": 2.0, "rms_fermi_velocity_1e5_m_per_s": 4.76, "resistivity_times_mean_free_path_1e-16_ohm_m2": 62.9}, "ground_state": {"method": "r²SCAN", "program": "dft", "energy_above_hull_meV_per_atom": 46, "magnetic_order": "none"}, "notes_on_the_results": {"notes": ["On their own k-mesh, these sums have 0.15 states per eV and atom at the Fermi level.", "The remaining notes are on the crystal's structure and ground state.", "The crystal's relaxation began in space group Im-3 with 19 atoms in the primitive cell, and ended within 0.03 Å of the higher symmetry of space group Im-3m.", "In our runs, under 1% of the halogen-rich crystals that began from a measured structure were metals without moments. So the real crystal may distort, split its valences or take moments, and have a gap, though HSE06 seldom opened one in such a metal's own structure."]}, "run_times": {"this_property": ["r²SCAN single point with band energies, 5 runs (19 atoms, 5×5×5 k-mesh): from 7 s (bands at 18 k-points) to 36 s (bands at 320 k-points) on 16 vCPUs, summing to 1.7 min.", "BoltzTraP2, band interpolation and Boltzmann transport, 3 runs (19 atoms, 3 bands): from 3 s (18 irreducible k-points) to 3 s (76 irreducible k-points) on 4 vCPUs (AMD EPYC), summing to 9 s.", "Together these used 28 vCPU-minutes."]}}